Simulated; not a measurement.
{"formula": "La12SnGe5", "space_group": "Immm", "property": "relaxed structure and formation energy", "method": {"name": "r²SCAN", "program": "dft", "known_error": "On alloys and other crystals with few anions or none in our tests, it missed measured formation enthalpies by 0.05 eV per atom and volumes by 1.5% on average. Its competing phases and elements may have used any of our builds. Put on one zero, their energies agreed within 0.13 meV per atom in nine of ten, but about one magnetic run in fifty ended in another state."}, "notes": ["A learned potential took the relaxation's first steps, and DFT finished it. No distortion of lower symmetry was looked for, except any that an order of spins or orbitals brings, so the crystal may be unstable against one.", "The values with spin–orbit coupling rest on a further run, with no atom moved and the spins started along c. All the others leave it out.", "The hull is built from a list of measured and predicted phases of these elements, in the same method. Most of those were relaxed by a learned potential and then loosely by DFT, which in a few left the potential's cell as it was.", "The states at the Fermi level are averaged over about 0.1 eV.", "A label such as La1 counts that element's sites, in the structure's order.", "The formation energy is relative to double hcp La, grey Sn and diamond Ge.", "Our list of phases has no other structure of this formula, so none was compared.", "r²SCAN puts grey tin, the reference for Sn, about 0.1 eV per atom too far below white tin, the metal (against the real difference in Mehl et al., arXiv:2010.07168). So a metal's formation energy can be about 0.1 eV too high for each Sn atom, as our fit to measured intermetallics also finds, with a wide scatter. That changes its energy above the hull only where elemental Sn is a competing phase.", "r²SCAN can give a metal moments that are too large, or that the real one lacks, and can choose the wrong order."], "caution": "Some of these results are doubtful; see the notes after them.", "structure": {"cell": {"a": 9.87, "b": 10.283, "c": 11.072}, "sites": [["La", "8l", 0, 0.1957, 0.2669], ["La", "8m", 0.2901, 0, 0.1793], ["La", "8n", 0.2327, 0.3159, 0], ["Sn", "2a", 0, 0, 0], ["Ge", "2c", 0.5, 0.5, 0], ["Ge", "4h", 0, 0.3746, 0.5], ["Ge", "4j", 0.5, 0, 0.3853]], "relaxed_in": "r²SCAN", "before_relaxation": {"source": "a calculated one from the Alexandria database", "space_group": "Immm", "cell": {"a": 9.954, "b": 10.3, "c": 10.888}, "sites": [["La", "8l", 0, 0.1981, 0.2634], ["La", "8m", 0.29, 0, 0.178], ["La", "8n", 0.2321, 0.3189, 0], ["Sn", "2a", 0, 0, 0], ["Ge", "2c", 0.5, 0.5, 0], ["Ge", "4h", 0, 0.3719, 0.5], ["Ge", "4j", 0.5, 0, 0.3831]]}}, "values": {"formation_energy_eV_per_atom": -0.693, "energy_above_hull_meV_per_atom": 75, "cohesive_energy_eV_per_atom": 4.57, "band_gap_eV": 0.0, "states_at_fermi_level_per_eV_per_atom": 0.69, "unenhanced_sommerfeld_coefficient_mJ_per_K2_per_mol_of_atoms": 1.62, "density_g_per_cm3": 6.35, "volume_Å3_per_atom": 31.21, "magnetic_order": "antiferromagnetic", "kind_of_order_is_decided_in_this_method": false, "net_moment_μB_per_formula_unit": 0.0, "formation_energy_with_spin_orbit_eV_per_atom": -0.695, "band_gap_with_spin_orbit_eV": 0.0, "states_at_fermi_level_with_spin_orbit_per_eV_per_atom": 0.69, "dimensions_of_bonding": 3, "is_polar": false, "nearest_neighbours_Å": {"Ge–Ge": 2.54, "La–Ge": 3.08, "La–Sn": 3.48}, "neighbours": {"La1": "3 Ge (1 at 3.17, 1 at 3.27 and 1 at 3.55 Å), 1 Sn at 3.58 Å and 9 La at 3.63 to 4.02 Å", "La2": "3 Ge (1 at 3.08 and 2 at 3.15 Å), 1 Sn at 3.48 Å and 10 La at 3.63 to 4.14 Å", "La3": "4 Ge (2 at 3.24, 1 at 3.25 and 1 at 3.29 Å), 9 La at 3.69 to 4.03 Å and 1 Sn at 3.98 Å", "Sn": "12 La (4 at 3.48, 4 at 3.58 and 4 at 3.98 Å) [icosahedron]", "Ge1": "8 La (4 at 3.25 and 4 at 3.27 Å) [cube]", "Ge2 and Ge3": "1 Ge at 2.54 to 2.58 Å and 8 La at 3.08 to 3.55 Å"}, "lowest_mixture_of_other_formulas": [{"formula": "La7Ge3", "space_group": "P6_3mc", "share_of_atoms": 0.648, "formation_energy_eV_per_atom": -0.696, "structure_is_from": "Alexandria"}, {"formula": "La5Sn2Ge", "space_group": "Pnma", "share_of_atoms": 0.222, "formation_energy_eV_per_atom": -0.862, "structure_is_by_analogy": true}, {"formula": "La4Ge3", "space_group": "I-43d", "share_of_atoms": 0.13, "formation_energy_eV_per_atom": -0.974, "structure_is_by_analogy": true}], "energy_above_that_mixture_meV_per_atom": 75}, "notes_on_the_results": {"notes": ["The magnetic order is undecided, since the lowest states are too close to rank with confidence.", "In its magnetic order, a distortion shifts atoms by up to 0.01 Å, which is averaged out in the structure that is given."]}, "run_times": {"relaxation_and_ground_state": ["The learned potential PET-MAD, first guess at the structure, which DFT may not use (18 atoms): 10 s on 4 vCPUs (Intel Xeon).", "r²SCAN single point (18 atoms, 16 k-points, spin-polarised): 1.9 min on 4 vCPUs (Intel Xeon).", "r²SCAN single point, 23 runs: from 12 s (18 atoms, 96 k-points, light settings) to 2.5 min (18 atoms, 192 k-points, spin-polarised) on 16 vCPUs, summing to 24 min.", "r²SCAN relaxation, 2 runs (spin-polarised): 59 s (18 atoms, 72 k-points, 6 steps) and 74 s (36 atoms, 32 k-points, 5 steps) on 16 vCPUs (AMD EPYC).", "r²SCAN single point with band energies (36 atoms, 96 k-points, bands at 104 k-points, spin-polarised): 9.8 min on 16 vCPUs (Intel Xeon).", "r²SCAN single point with density of states (36 atoms, 18 k-points, 144-point k-mesh for the density of states, spin-polarised): 2.5 min on 16 vCPUs (Intel Xeon).", "r²SCAN+SOC single point with density of states (36 atoms, 18 k-points, 144-point k-mesh for the density of states): 8.7 min on 16 vCPUs (AMD EPYC).", "Together these used 13 vCPU-hours."]}}